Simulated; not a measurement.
{"formula": "Ag3ReBr7", "space_group": "Cm", "property": "band gap", "method": {"name": "HSE06, without phonons or spin–orbit coupling", "program": "dft", "known_error": "In our one test on a magnet of a 4d or 5d metal HSE06's gap was about 2 eV wider than the measured one, and in 44 magnetic insulators of 3d metals it missed by 0.7 eV on average."}, "notes": ["Whether the gap is direct is judged in the zone of the magnetic cell, which is twice as large as the crystal's primitive cell and folds its bands.", "Spin–orbit coupling, which is left out, may change this gap.", "The remaining notes are on the crystal's structure and ground state.", "A non-collinear magnetic order, of which none was calculated, may be lower.", "The magnetic orders were compared without spin–orbit coupling, which is strong on Re, and can change which is lowest.", "r²SCAN+rVV10 can choose the wrong magnetic order, or give one to a crystal that really has none."], "caution": "The crystal's structure or ground state is in some doubt; see the notes after the results.", "values": {"band_gap_eV": 2.27, "gap_type": "indirect", "least_direct_gap_eV": 2.35, "band_gap_with_spin_orbit_eV": null}, "structure": {"cell": {"a": 12.632, "b": 7.53, "c": 7.374, "beta": 117.53}, "sites": [["Ag", "2a", 0, 0, 0], ["Ag", "4b", 0.2424, 0.2001, 0.5349], ["Re", "2a", 0.6223, 0, 0.9697], ["Br", "2a", 0.5174, 0, 0.1764], ["Br", "2a", 0.7356, 0, 0.7502], ["Br", "2a", 1.0534, 0, 0.3848], ["Br", "4b", 0.26, 0.2587, 0.1731], ["Br", "4b", 0.4833, 0.2354, 0.7298]], "relaxed_in": "r²SCAN+rVV10", "starting_structure": "a calculated one from the Alexandria database"}, "ground_state": {"method": "r²SCAN+rVV10", "program": "dft", "energy_above_hull_meV_per_atom": 55, "band_gap_eV": 1.36, "band_gap_with_spin_orbit_eV": 1.2, "magnetic_order": "antiferromagnetic"}, "notes_on_the_results": {"notes": ["HSE06 with spin–orbit coupling isn't set up here for magnets. The change that the coupling makes in r²SCAN+rVV10 would leave a gap of 2.11 eV, but what it does to this partly filled shell there needn't hold in HSE06.", "The remaining notes are on the crystal's structure and ground state.", "The crystal's relaxation moved far from the starting structure.", "The crystal's strongest bonds, judged by their lengths, formed layers before its relaxation, and now form a three-dimensional network."]}, "run_times": {"this_property": ["HSE06 single point with band energies (22 atoms, 12 k-points, bands at 7 k-points, spin-polarised): 2.1 min on 32 vCPUs (Intel Xeon)."]}}